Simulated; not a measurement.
{"formula": "CdSb", "space_group": "Pbca", "property": "relaxed structure and ground state", "method": {"name": "PBE", "program": "VASP 6.6.1", "in_general": "The crystal is relaxed with density functional theory in VASP, a plane-wave PAW code, using PBE, a GGA functional, with spin. DFT starts from a learned potential's guess (PET-MAD or PET-OMat) where that lies near the starting structure, and from the starting structure too where the guess goes far. A few collinear magnetic orders are tried wherever a moment survives, and the relaxation keeps the starting symmetry unless such an order lowers it. All this is at 0 K, for perfectly ordered crystals, without zero-point energy, spin–orbit coupling, a Hubbard U or long-range dispersion forces. VASP gives the energies, forces and stresses, and our own optimiser moves the atoms and the cell, with the stress corrected for the finite cutoff."}, "structure": {"cell": {"a": 6.606, "b": 8.395, "c": 8.738}, "sites": [["Cd", "8c", 0.0483, 0.1207, 0.134], ["Sb", "8c", 0.1383, 0.5742, 0.8968]], "relaxed_in": "PBE", "starting_structure": "a measured one from the Crystallography Open Database", "before_relaxation": {"space_group": "Pbca", "cell": {"a": 6.471, "b": 8.253, "c": 8.526}, "sites": [["Cd", "8c", 0.044, 0.119, 0.128], ["Sb", "8c", 0.136, 0.572, 0.892]]}}, "values": {"volume_Å3_per_atom": 30.29, "density_g_per_cm3": 6.42, "formation_energy_eV_per_atom": -0.047, "band_gap_eV": 0.0, "magnetic_order": "none"}, "measured": ["Measured at an unlisted temperature: a = 6.471 Å, b = 8.253 Å and c = 8.526 Å (Wyckoff, Crystal Structures, volume 1, 1963; COD 9008881). The relaxed volume is 6.4% larger. In the measured cell, the relaxed fractional coordinates put every atom within 0.06 Å of its measured place."], "notes_on_the_results": {"notes": ["Relaxed CdSb: space group Pbca, 16 atoms in the primitive cell, 30.29 Å³ per atom, 6.42 g/cm³", "Neighbours: Cd has 4 Sb at 2.86 to 3.18 Å and 1 Cd at 3.16 Å. Sb has 1 Sb at 2.85 Å and 4 Cd at 2.86 to 3.18 Å.", "Formation energy: −0.047 eV per atom, from hcp Cd (space group P6_3/mmc) and rhombohedral Sb (space group R-3m).", "Magnetism: no moments survive from a start with parallel spins.", "Band gap (PBE): none, or under 0.05 eV, as the valence and conduction bands touch or nearly do. They are at most 0.02 eV apart, and the search goes no further. The density of states at the Fermi level, averaged over about 0.1 eV, is under 0.02 per eV per atom."]}, "run_times": {"this_calculation": ["VASP, PBE single point, 3 runs (16 atoms): from 1.8 min (3×3×3 k-mesh, spin-polarised, light settings) to 3.5 min (64 k-points) on 32 vCPUs, summing to 7.2 min.", "The learned potential PET-OMat, finite-difference Hessian to precondition DFT's relaxation (16 atoms): 15 s on 4 vCPUs (AMD EPYC).", "VASP, PBE relaxation (16 atoms, 24 k-points, 3 steps): 2.2 min on 32 vCPUs (Intel Xeon).", "VASP, PBE single point with band energies (16 atoms, 54 k-points, bands at 315 k-points): 21 min on 32 vCPUs (Intel Xeon).", "Together these used 16 vCPU-hours."]}}